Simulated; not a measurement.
{"formula": "BaSrMg2In2", "space_group": "P-3m1", "property": "optical response and colour of a metal", "method": {"name": "r²SCAN", "program": "dft", "known_error": "In our tests on 21 metals, its reflectance near 633 nm missed the measured one by 4 percentage points in the median, but by 19 to 28 in copper, TiN and AuAl₂, and in an earlier test by 38 in VN."}, "notes": ["The spectrum is that of independent particles, without local fields or spin–orbit coupling. The free electrons' damping isn't calculated, but taken as 0.1 eV. The transitions between bands are smeared by 0.1 eV, and their lifetimes, which would smooth peaks and dips, are left out.", "A reflectance is a flat surface's at normal incidence, and the colour is that of its mirror reflection in daylight. They and ε are means over polarisations. The film is free-standing and has that mean ε, and the sunlight is AM1.5G. The sphere is far smaller than the wavelength, and a value for a range is a mean over photon energy. The dip is the lowest clear local minimum from 390 to 750 nm, and its place is only rough.", "The lowest plasmon is taken as the first energy at which ε₁ rises through zero with an ε₂ under 2, or under 5 if that zero is sharp. The strongest peak of energy loss can lie far higher. Over 8 eV ε₁ often grazes zero, so the plasmon can be many eV wide, and another zero could have counted. Its energy hasn't been tested against measurement."], "structure": {"cell": {"a": 5.208, "c": 8.417}, "sites": [["Ba", "1a", 0, 0, 0], ["Sr", "1b", 0, 0, 0.5], ["Mg", "2d", "1/3", "2/3", 0.3015], ["In", "2d", "1/3", "2/3", 0.7126]], "relaxed_in": "r²SCAN", "starting_structure": "a calculated one from the Alexandria database"}, "values": {"unscreened_plasma_energy_of_free_electrons_eV": 2.85, "least_unscreened_plasma_energy_over_polarisations_eV": 2.59, "polarisation_of_plasmon_and_onset": "across c", "lowest_plasmon_eV": 10.09, "interband_onset_eV": null, "reflectance_percent": {"450 nm": 48, "550 nm": 46, "633 nm": 55, "650 nm": 57}, "permittivity_at_633_nm": {"ε1": -4.2, "ε2": 15}, "dip_in_reflectance": {"wavelength_nm": 560, "reflectance_percent": 46}, "interband_ε2": {"0.5 eV": 36, "0.75 eV": 45, "1 eV": 27, "1.25 eV": 16, "1.5 eV": 17, "2 eV": 14, "3 eV": 12, "5 eV": 3.0}, "plasmonic_quality_−ε1/ε2_at_633_nm": 0.28, "colour_CIELAB": {"L*": 75, "a*": 5, "b*": 0, "C*": 5}, "sunlight_absorbed_by_an_opaque_piece_percent": 46, "daylight_through_a_10_nm_film_percent": 34, "width_of_hyperbolic_range_eV": 0.0, "absorption_of_a_small_sphere_in_water_um2_per_um3": {"400 to 700 nm": 21, "700 to 1350 nm": 6.8}, "mean_interband_ε2_from_800_to_2500_nm": 28}, "ground_state": {"method": "r²SCAN", "program": "dft", "energy_above_hull_meV_per_atom": 35, "magnetic_order": "none"}, "notes_on_the_results": {"notes": ["The free electrons' plasma energy is 2.85 eV (3.0 across c and 2.6 along c). The plasmon is given for light polarised across c, where the crystal conducts best. That polarisation's ε₁ first rises through zero at 0.43 eV, but with an ε₂ of 48 that is too damped to count as a plasmon. The lowest zero that is sharp, or has little loss, is the plasmon at 10.09 eV.", "Up to 8 eV, the mean ε₂ of the transitions between bands has local peaks of 45 at 0.7 eV and 21 at 1.7 eV. For light polarised across c, the ε₂ of the transitions between bands is already over 1 at 0.3 eV, the lowest energy that is looked at, so no onset is given. A clear window, in which it stays under 1 just above the plasmon, is looked for only where the plasmon lies under 5 eV.", "At 633 nm, depending on the polarisation, it reflects 54% across c and 59% along c, a contrast of 5 points.", "The absorption of a small sphere of it in water has no strong, clear peak between 0.5 and 5 eV, but rises to 169 μm² per μm³ by 5 eV. The sphere's plasmon needs ε₁ near −3.5 and a small ε₂.", "From 1.15 eV to 1.83 eV, ε₁ is negative for one polarisation and positive for another, and that is the widest of several such stretches. But to count as hyperbolic it has to be larger in size than ε₂ in both, and no such range is 0.05 eV wide. Within that stretch it comes nearest at 1.23 eV, where ε is −6.3 + 20i across c and 3.8 + 11i along c."]}, "run_times": {"this_property": ["r²SCAN single point with independent-particle optics (6 atoms, 375 k-points, 98 bands, k·p interpolation between the k-points): 52 s on 4 vCPUs (AMD EPYC)."]}}